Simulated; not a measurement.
{"formula": "MoCoAs", "space_group": "Pnma", "property": "relaxed structure and formation energy", "method": {"name": "r²SCAN", "program": "dft", "known_error": "On magnetic metals in our tests, it missed measured formation enthalpies by 0.08 eV per atom and volumes by 2% on average. Its competing phases and elements may have used any of our builds. Put on one zero, their energies agreed within 0.13 meV per atom in nine of ten, but about one magnetic run in fifty ended in another state."}, "notes": ["A learned potential took the relaxation's first steps, and DFT finished it. No distortion of lower symmetry was looked for, except any that an order of spins or orbitals brings, so the crystal may be unstable against one.", "The hull is built from a list of measured and predicted phases of these elements, in the same method. Most of those were relaxed by a learned potential and then loosely by DFT, which in a few left the potential's cell as it was.", "In our tests the cohesive energies of 22 transition metals missed by 0.4 eV per atom on average, and a compound carries its elements' errors in proportion.", "The states at the Fermi level are averaged over about 0.1 eV.", "The formation energy is relative to bcc Mo, ferromagnetic fcc Co (lower in r²SCAN than its usual form) and black As (not its usual form).", "Our list of phases has no other structure of this formula, so none was compared.", "r²SCAN puts the magnetic metals Cr, Fe and Co too low in energy beside many of their compounds, so one that has been made can seem unstable, most of all where that element is among its competing phases. In our tests, the formation energies of CoSb, Co₂P, Zr₂Co, HfCo₂, FeGe, FeSi and Cr₃Si lay about 0.1 to 0.2 eV per atom above measured ones, but those of Pt's alloys with Cr or Fe (CrPt₃, FePt, FePt₃ and Fe₃Pt) lay about as far below.", "r²SCAN can give a metal moments that are too large, or that the real one lacks, and can choose the wrong order."], "structure": {"cell": {"a": 6.032, "b": 3.821, "c": 6.912}, "sites": [["Mo", "4c", 0.0256, 0.25, 0.1683], ["Co", "4c", 0.147, 0.25, 0.5632], ["As", "4c", 0.2724, 0.25, 0.8779]], "relaxed_in": "r²SCAN", "before_relaxation": {"source": "a calculated one, made by putting other elements into a structure from the Materials Project or the Crystallography Open Database and relaxing it with the learned potential PET-OMat", "space_group": "Pnma", "cell": {"a": 5.983, "b": 3.854, "c": 6.998}, "sites": [["Mo", "4c", 0.0322, 0.25, 0.173], ["Co", "4c", 0.1434, 0.25, 0.561], ["As", "4c", 0.2657, 0.25, 0.8753]]}}, "values": {"formation_energy_eV_per_atom": -0.123, "energy_above_hull_meV_per_atom": 94, "cohesive_energy_eV_per_atom": 4.53, "band_gap_eV": 0.0, "states_at_fermi_level_per_eV_per_atom": 0.27, "unenhanced_sommerfeld_coefficient_mJ_per_K2_per_mol_of_atoms": 0.64, "density_g_per_cm3": 9.58, "volume_Å3_per_atom": 13.28, "magnetic_order": "ferrimagnetic", "kind_of_order_is_decided_in_this_method": true, "net_moment_μB_per_formula_unit": 0.07, "dimensions_of_bonding": 3, "is_polar": false, "nearest_neighbours_Å": {"Co–As": 2.3, "Mo–As": 2.5}, "neighbours": {"Mo": "5 As (1 at 2.50, 2 at 2.64 and 2 at 2.69 Å), 6 Co at 2.79 to 2.86 Å and 4 Mo (2 at 3.03 and 2 at 3.22 Å) [1 more As at 3.49 Å]", "Co": "4 As (2 at 2.30 and 2 at 2.35 Å), 2 Co at 2.75 Å and 6 Mo at 2.79 to 2.86 Å [CoAs₄ tetrahedron, angles 99 to 117°]", "As": "4 Co (2 at 2.30 and 2 at 2.35 Å) and 5 Mo (1 at 2.50, 2 at 2.64 and 2 at 2.69 Å)"}, "lowest_mixture_of_other_formulas": [{"formula": "Mo5As4", "space_group": "I4/m", "share_of_atoms": 0.6, "formation_energy_eV_per_atom": -0.315, "structure_is_from": "the Materials Project"}, {"formula": "Co", "share_of_atoms": 0.3}, {"formula": "CoAs2", "space_group": "P2_1/c", "share_of_atoms": 0.1, "formation_energy_eV_per_atom": -0.277, "structure_is_from": "the Materials Project"}], "energy_above_that_mixture_meV_per_atom": 94}, "notes_on_the_results": {"notes": ["Through its 5 As, Mo shares edges with 6 Mo and 6 Co, and corners with 8 Mo (Mo–As–Mo 135 to 139°) and 8 Co. Through its 4 As, Co shares edges with 6 Mo and 2 Co, and corners with 8 Mo and 8 Co (Co–As–Co 109 to 126°).", "The relaxed crystal is itself among the listed phases, one built by analogy with a form of MoCoP.", "It has no gap, as the valence and conduction bands overlap, by at least 0.50 eV."]}, "run_times": {"relaxation_and_ground_state": ["The learned potential PET-OMat, first guess at the structure, which DFT may not use (12 atoms): 8 s on 4 vCPUs (AMD EPYC).", "r²SCAN single point (12 atoms, 60 k-points, spin-polarised): 2.6 min on 4 vCPUs (AMD EPYC).", "r²SCAN single point, 6 runs (12 atoms, 280 k-points, spin-polarised, light settings): 1.7 to 5.8 min each on 16 vCPUs (AMD EPYC), summing to 19 min.", "r²SCAN relaxation, 2 runs (12 atoms): 15 s (224 k-points, 8 steps) and 32 s (240 k-points, spin-polarised, 7 steps) on 16 vCPUs (AMD EPYC).", "r²SCAN single point, 2 runs (12 atoms): 16 s (280 k-points, light settings) and 30 s (540 k-points) on 4 vCPUs (AMD EPYC).", "r²SCAN single point, 48 runs (spin-polarised): from 9 s to 36 s (both of those: 12 atoms, 280 k-points, light settings) on 16 vCPUs (AMD EPYC), summing to 19 min.", "r²SCAN single point with band energies, 5 runs (12 atoms, 540 k-points, spin-polarised): from 19 s (bands at 14 k-points) to 45 s (bands at 371 k-points) on 16 vCPUs (AMD EPYC), summing to 2.7 min.", "Together these used 11 vCPU-hours."]}}